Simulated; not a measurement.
{"film": "amorphous In–Ga oxide (In:Ga = 2:1)", "defect": "one added H", "series": "Added H atoms in amorphous In–Ga oxide (In:Ga = 2:1), from site to site", "method": "Plane-wave PAW DFT in our DFT code, at the one k-point (¼, ¼, ¼) and at the film's own fixed lattice. r²SCAN found the structures, with the middle of a smooth cutoff at 330 eV in the searches and then at 540 eV. HSE06, DD-PBE0 and HISS are single points at those structures, at 510 eV. DD-PBE0 has 1/ε∞ = 0.259 of exact exchange, by the film's calculated ε∞, and HISS is a double range-separated hybrid. An even number of electrons was relaxed without spin, and then tested for a lower magnetic state in r²SCAN, but in the hybrids only at saddles with a narrow gap. \"HSE06, relaxed\" is no single point, but has each structure converged again in HSE06. At each charge DFT relaxed starting structures about the site, and for a full shell that stayed there a learned potential proposed more. The lowest form at the site was taken, which needn't be the lowest in the cell. Where hops were searched, it then settled, step by step, into any lower minimum that it reaches with its electrons kept, either over less than 0.2 eV or, if that minimum is no hop away, by a way no higher than its lowest hop. Values are for the settled form unless they say otherwise. H was searched throughout one sphere, of radius 3.5 Å about an O, so its forms lie at different places. At +1 it's a hydroxyl. At −1 it was searched as H⁻ on metal, and separately as a hydroxyl beside two electrons that metals trap within 4.2 Å of the H, and a level takes the lower of those in each method unless it says otherwise. That second search mostly began by drawing two metals together as the O between them made way. It had no learned potential, hops or settling, so how fast its form arises is unknown, and charge 0 wasn't started from it. A hop moves an O or H by over 1.5 Å to another site, or changes what an H is bonded to. It keeps any trapped electrons at every minimum and saddle on its way, and in r²SCAN has a barrier back of at least 0.15 eV. Its barrier is r²SCAN's highest saddle over the start, with no zero-point energy or correction for images. Where it has several, those within 0.1 eV of that one were tested too, and some lower ones, as where its prefactor is large. Its rate adds the waiting time over any of them that lengthens the wait by a quarter or more in some method. An untested one may still be the slowest. A rate is along that one way, and counts no time in any minimum but the start. A hop's end may fall further. A single hop may be undone, so these aren't the activation energies of diffusion. Climbing-image nudged elastic bands (NEBs) ran towards the likeliest neighbouring minima. A saddle was sought at each hump, and any that converged was relaxed down both sides, until saddles, or NEBs with no hump, joined the two ends, or a few rounds had run. The lowest hops found are given, with each sort of end in turn. Rates are from harmonic transition-state theory with quantum modes and no thermal expansion, times Skodje and Truhlar's tunnelling factor for a parabolic barrier. A prefactor is one saddle's rate divided by exp(−barrier/kT), so it includes the zero-point energy, which the barrier leaves out. Every method's rate has r²SCAN's prefactor, in which any other mode within 15 cm⁻¹ of zero counts as 15. The modes are the whole cell's, at the lower cutoff. Structures and charges are r²SCAN's. In, Ga and Zn count as bonded to O within 2.65, 2.35 and 2.5 Å, and to H within 2.45, 2.2 and 2.25. A bond to O is broken or made if it passes that by 0.15 Å on both sides. Coordinates are in Å from the O, the vacant site, the H or the middle of two H.", "film's_making": "The film is modelled by 8 cubic, periodic and stoichiometric cells of 180 atoms, with no surface and no hydrogen of their own. A learned potential cooled each from a melt, at 10 K/ps from 1,900 to 700 K, at no pressure. r²SCAN relaxed the cells to zero pressure, though a cube keeps a shear stress of about 1 GPa, and aged them: it put a vacancy (neutral, and +2) or a proton at each O, or a hydride beside each metal atom, relaxed, undid that and relaxed again, and kept any form that was over 0.04 eV lower with no O–O or metal–metal bond. A wider search can still find lower ones. A sputtered or ALD film isn't made so, and its structure may differ.", "known_errors": "At 34 sites r²SCAN's search was repeated with twice the effort and another seed. Of their 50 lowest barriers, 37 stayed within 0.05 eV. The rest moved by a median of 24%, and three several-fold, mostly as the defect began in another form. At the full cutoff and with opposite finite differences, 12 hops' r²SCAN prefactors moved by 0.08 of a decade (root mean square; 20%), but the harmonic approximation itself wasn't tested. Converged again in cells eight times as large, in r²SCAN at the lower cutoff, 61 barriers moved by 0.10 eV (root mean square; 12% of their mean), and most where the defect rearranges the film widely. Nine more had saddles whose filled level lay over r²SCAN's conduction edge or within 0.3 eV of it, and at least four of those ionised. Even with their electrons kept at the defect, the nine fell by 25% on average (17% in HSE06 at those structures), and two by over 75%. At the same structures, 31 r²SCAN barriers differed in VASP by 0.05 eV (root mean square; 6%). Against the RPA at the same structures, 36 barriers of defects with H were on average 12% lower in r²SCAN, and 7 to 8% in HSE06 and DD-PBE0, while HISS's scattered by 12%. For 24 of bare vacancies, the root mean square difference was 5% in HSE06 and DD-PBE0, 10% in r²SCAN and 14% in HISS. ", "lab_check": "We found no measurement of single hops in a film, or of H⁻'s, so only H⁺'s long-range diffusion was tested. For H⁺ in crystalline In₂O₃, HSE06's diffusivity at 450 °C was 6 times the measured one, within our bar of 30 times, but its activation energy was 44% (0.21 eV) too high, which misses our bar of 25%. In amorphous InGaZnO₄, HSE06's diffusivity (a geometric mean of eight cells) was off from four measured ones by a factor of 12 (from the logarithms' root mean square), within the bar of 30, being about 12 times too low at 100 °C and 19 times too high at 400. Its activation energy was 54% (0.44 eV) over the slope through those four, which misses the bar of 25%, and the other methods' were 46 to 68% over. The search was widened after the first comparison, in which HSE06 had a factor of 14 and 61%. The four are from one study, by way of a later paper's figure, of films rich in H whose ratio we took to be 1:1:1, and don't lie on one line: deuterium's slope up to 200 °C is 0.89 eV, and H's from 300 °C is 1.29. In crystalline ZnO, where we set no bar as measured slopes disagree, HSE06's diffusivity at 300 °C was about 85 times two measured ones, which traps may lower. Models of films' anneals and transistors' drift that were built on like calculations have missed their tests against measurements.", "cell": {"atoms": "In48 Ga24 O108", "side_Å": 13.11, "film's_density_g/cm³": 6.44}, "site": "cell 8, site 142, an O that was chosen at random, apart from its cell's others", "charges": [{"charge": "+1", "start": {"hydrogen_is": "a hydroxyl", "hydrogen": [{"nearest_O_Å": 0.998, "next_O_Å": 1.79, "between_those_O_Å": 2.74, "nearest_O's_metals": "In at 2.12 Å (6 O), In at 2.17 Å (6 O), In at 2.34 Å (6 O)", "Bader_charge_e": 0.61}]}, "search": "15 relaxations at neighbouring places, 48 NEBs and 55 saddles", "hops": [{"hop": "the proton moves to another O", "saddles_on_the_way": 1, "H_moves_Å": [1.16], "film's_change": {"furthest_move": "O by 0.39 Å", "bonds_broken": "1 Ga–O"}, "saddle": {"its_unstable_mode_moves_most": "H", "hydrogen": [{"nearest_O_Å": 1.227, "next_O_Å": 1.23, "between_those_O_Å": 2.37, "nearest_O's_metals": "In at 2.09 Å (6 O), In at 2.15 Å (6 O), In at 2.25 Å (6 O)", "Bader_charge_e": 0.6}], "atoms_within_3.5_Å_of_the_moving_H_xyz": "H 0.00 0.00 0.00; O 1.15 0.42 0.01; O -0.81 -0.89 0.23; In 1.31 -1.66 0.21; Ga -1.96 -0.92 -1.27; O -0.82 0.23 -2.36; In 0.50 2.04 1.43; O 0.22 0.12 2.73; In -1.74 -0.46 2.16; O 0.29 2.80 -0.58; In 2.04 1.59 -1.56; O -1.67 1.68 1.92; O -3.02 0.52 -0.76; O 0.66 -2.84 -1.60", "imaginary_wavenumber_cm⁻¹": 1009}, "end": {"hydrogen_is": "a hydroxyl", "hydrogen": [{"nearest_O_Å": 0.983, "next_O_Å": 1.94, "between_those_O_Å": 2.69, "nearest_O's_metals": "Ga at 1.95 Å (5 O), In at 2.26 Å (6 O), In at 2.30 Å (6 O)", "Bader_charge_e": 0.59}]}, "end_over_the_start_eV": {"r²SCAN": 0.18, "HSE06": 0.23, "DD-PBE0": 0.23, "HISS": 0.28, "HSE06, relaxed": 0.22}, "barrier_eV": {"r²SCAN": 0.41, "HSE06": 0.45, "DD-PBE0": 0.46, "HISS": 0.53, "HSE06, relaxed": 0.44}, "barrier's_range_across_methods": {"eV": 0.12, "percent_of_their_mean": 26}, "repeats": [{"method": "Exact exchange with RPA correlation in our DFT code, on r²SCAN's orbitals, with a screening cutoff of 200 eV and at the same k-point and structures. The program warns of so coarse a mesh, but in one InGaZnO₄ cell a 2×2×2 one moved a level and two barriers by under 0.01 eV (about 1% of a barrier).", "barrier_eV": 0.49}], "zero-point_change_eV": -0.12, "rates": {"100 °C": {"prefactor_THz": 360.0, "log10_of_the_rate_per_second": {"r²SCAN": 9.0, "HSE06": 8.5, "DD-PBE0": 8.4, "HISS": 7.4, "HSE06, relaxed": 8.6}, "range_in_decades": 1.6, "H's_rate_over_D's": 4.3}, "250 °C": {"prefactor_THz": 110.0, "log10_of_the_rate_per_second": {"r²SCAN": 10.1, "HSE06": 9.7, "DD-PBE0": 9.6, "HISS": 8.9, "HSE06, relaxed": 9.8}, "range_in_decades": 1.2, "H's_rate_over_D's": 2.8}, "400 °C": {"prefactor_THz": 59.0, "log10_of_the_rate_per_second": {"r²SCAN": 10.7, "HSE06": 10.4, "DD-PBE0": 10.4, "HISS": 9.8, "HSE06, relaxed": 10.4}, "range_in_decades": 0.9, "H's_rate_over_D's": 2.3}}}, {"hop": "the proton moves to another O", "saddles_on_the_way": 1, "H_moves_Å": [1.13], "film's_change": {"furthest_move": "O by 1.05 Å", "move_over_0.5_Å": "2 O", "bonds_broken": "2 In–O and 1 Ga–O", "bonds_made": "1 In–O"}, "saddle": {"its_unstable_mode_moves_most": "H", "hydrogen": [{"nearest_O_Å": 1.21, "next_O_Å": 1.25, "between_those_O_Å": 2.4, "nearest_O's_metals": "In at 2.12 Å (5 O), In at 2.18 Å (6 O), In at 2.35 Å (6 O)", "Bader_charge_e": 0.59}], "atoms_within_3.5_Å_of_the_moving_H_xyz": "H 0.00 0.00 0.00; O 0.87 -0.79 0.28; O -0.62 1.08 0.05; In 0.09 0.45 2.11; In 1.95 -0.04 -1.39; In -1.53 0.83 -2.00; O -1.30 -1.36 -1.92; O 0.46 0.37 -2.89; O -1.34 -2.64 0.76; In 0.70 -2.94 0.61; In 0.45 3.17 -0.39; O -2.14 0.12 2.53; O 2.22 0.68 2.45; O 2.13 2.09 -1.59; In -3.13 0.91 0.86; O -0.18 -1.49 3.08", "imaginary_wavenumber_cm⁻¹": 1043}, "end": {"hydrogen_is": "a hydroxyl", "hydrogen": [{"nearest_O_Å": 0.981, "next_O_Å": 2.1, "between_those_O_Å": 2.82, "nearest_O's_metals": "In at 2.25 Å (6 O), In at 2.25 Å (6 O), In at 2.33 Å (6 O)", "Bader_charge_e": 0.59}]}, "end_over_the_start_eV": {"r²SCAN": 0.32, "HSE06": 0.36, "DD-PBE0": 0.36, "HISS": 0.39}, "barrier_eV": {"r²SCAN": 0.63, "HSE06": 0.71, "DD-PBE0": 0.72, "HISS": 0.82, "HSE06, relaxed": 0.71}, "barrier's_range_across_methods": {"eV": 0.19, "percent_of_their_mean": 27}, "zero-point_change_eV": -0.16, "rates": {"100 °C": {"prefactor_THz": 19000.0, "log10_of_the_rate_per_second": {"r²SCAN": 7.8, "HSE06": 6.6, "DD-PBE0": 6.5, "HISS": 5.1, "HSE06, relaxed": 6.7}, "range_in_decades": 2.6, "H's_rate_over_D's": 5.0}, "250 °C": {"prefactor_THz": 4800.0, "log10_of_the_rate_per_second": {"r²SCAN": 9.6, "HSE06": 8.8, "DD-PBE0": 8.7, "HISS": 7.7, "HSE06, relaxed": 8.9}, "range_in_decades": 1.9, "H's_rate_over_D's": 3.0}, "400 °C": {"prefactor_THz": 2500.0, "log10_of_the_rate_per_second": {"r²SCAN": 10.7, "HSE06": 10.1, "DD-PBE0": 10.0, "HISS": 9.2, "HSE06, relaxed": 10.1}, "range_in_decades": 1.4, "H's_rate_over_D's": 2.4}}, "notes": ["At the end, relaxing in HSE06 led to another structure, with a move of 0.6 Å, so that has no value.", "Its prefactor is unusually large, as the modes are much softer at the saddle. The harmonic rate may be too high."]}, {"hop": "the proton moves to another O", "saddles_on_the_way": 2, "at_the_highest": "H turns on its O", "H_moves_Å": [2.81], "film's_change": {"furthest_move": "O by 0.63 Å", "move_over_0.5_Å": "1 O", "bonds_broken": "1 Ga–O"}, "saddle": {"its_unstable_mode_moves_most": "H", "hydrogen": [{"nearest_O_Å": 0.97, "next_O_Å": 2.04, "between_those_O_Å": 2.85, "nearest_O's_metals": "In at 2.09 Å (6 O), In at 2.17 Å (6 O)", "Bader_charge_e": 0.54}], "atoms_within_3.5_Å_of_the_moving_H_xyz": "H 0.00 0.00 0.00; O 0.80 -0.12 -0.53; O -0.65 -0.21 1.92; In -0.48 1.91 0.97; In 0.24 -2.13 -0.59; O -1.76 -1.48 -0.37; O -0.55 2.27 -1.13; In 1.15 1.18 -2.24; O 1.64 1.91 1.33; O 1.40 -2.14 1.65; In -2.66 -0.84 1.45; O -2.62 1.34 1.35; Ga 3.09 0.93 0.55; Ga 0.17 -1.51 2.93; O -1.72 -0.19 -2.96", "imaginary_wavenumber_cm⁻¹": 449}, "end": {"hydrogen_is": "a hydroxyl", "hydrogen": [{"nearest_O_Å": 0.978, "next_O_Å": 1.91, "between_those_O_Å": 2.84, "nearest_O's_metals": "Ga at 1.88 Å (4 O), In at 2.24 Å (6 O)", "Bader_charge_e": 0.58}]}, "end_over_the_start_eV": {"r²SCAN": 0.2, "HSE06": 0.2, "DD-PBE0": 0.2, "HISS": 0.2, "HSE06, relaxed": 0.18}, "barrier_eV": {"r²SCAN": 0.68, "HSE06": 0.7, "DD-PBE0": 0.7, "HISS": 0.74, "HSE06, relaxed": 0.69}, "barrier's_range_across_methods": {"eV": 0.07, "percent_of_their_mean": 10}, "zero-point_change_eV": -0.04, "rates": {"100 °C": {"prefactor_THz": 130.0, "log10_of_the_rate_per_second": {"r²SCAN": 5.0, "HSE06": 4.7, "DD-PBE0": 4.6, "HISS": 4.1, "HSE06, relaxed": 4.9}, "range_in_decades": 0.9, "H's_rate_over_D's": 1.4}, "250 °C": {"prefactor_THz": 130.0, "log10_of_the_rate_per_second": {"r²SCAN": 7.6, "HSE06": 7.4, "DD-PBE0": 7.3, "HISS": 6.9, "HSE06, relaxed": 7.5}, "range_in_decades": 0.6, "H's_rate_over_D's": 1.3}, "400 °C": {"prefactor_THz": 130.0, "log10_of_the_rate_per_second": {"r²SCAN": 9.0, "HSE06": 8.9, "DD-PBE0": 8.9, "HISS": 8.5, "HSE06, relaxed": 9.0}, "range_in_decades": 0.5, "H's_rate_over_D's": 1.3}}}]}, {"charge": "−1", "start": {"hydrogen_is": "H on metal", "hydrogen": [{"nearest_O_Å": 2.424, "its_metals": "In at 1.83 Å (5 O), In at 1.98 Å (5 O)", "Bader_charge_e": -0.42}]}, "search": "22 relaxations at neighbouring places, 18 NEBs and 22 saddles", "ionising": "It can give electrons to the conduction band, as it becomes a hydroxyl. In r²SCAN the lowest such way found has its top 1.25 eV over the start. That is only an upper bound, and has no rate, since the band lies well over its true edge at this k-point.", "hops": [{"hop": "H moves among the metals", "saddles_on_the_way": 2, "H_moves_Å": [2.01], "film's_change": {"furthest_move": "O by 1.63 Å", "move_over_0.5_Å": "4 O and 2 In", "bonds_broken": "3 In–O", "bonds_made": "4 In–O and 1 Ga–O"}, "saddle": {"its_unstable_mode_moves_most": "H", "hydrogen": [{"nearest_O_Å": 2.295, "its_metals": "In at 1.87 Å (5 O), In at 1.88 Å (6 O)", "Bader_charge_e": -0.39}], "atoms_within_3.5_Å_of_the_moving_H_xyz": "H 0.00 0.00 0.00; In 0.29 1.73 -0.65; In 1.31 -1.02 0.87; O -0.92 -1.79 1.11; O 1.78 1.24 0.91; O 0.08 -0.07 -2.47; O -1.85 1.43 -0.82; Ga -1.68 0.28 -2.29; O 2.24 -1.59 -0.98; In -2.86 -1.20 0.41; Ga 1.24 -1.49 -2.51; O -2.64 0.19 1.97; O -0.11 -2.92 -1.65; In -1.23 -0.98 2.98; O -2.79 -1.08 -1.69", "imaginary_wavenumber_cm⁻¹": 89}, "end": {"hydrogen_is": "H on metal", "hydrogen": [{"nearest_O_Å": 2.426, "its_metals": "In at 1.82 Å (4 O), Ga at 2.17 Å (5 O), In at 2.42 Å (6 O)", "Bader_charge_e": -0.46}]}, "end_over_the_start_eV": {"r²SCAN": 0.52, "HSE06": 0.7, "DD-PBE0": 0.72, "HISS": 0.96, "HSE06, relaxed": 0.65}, "barrier_eV": {"r²SCAN": 0.95, "HSE06": 1.03, "DD-PBE0": 1.04, "HISS": 1.15, "HSE06, relaxed": 1.03}, "barrier's_range_across_methods": {"eV": 0.19, "percent_of_their_mean": 18}, "repeats": [{"method": "Exact exchange with RPA correlation in our DFT code, on r²SCAN's orbitals, with a screening cutoff of 200 eV and at the same k-point and structures. The program warns of so coarse a mesh, but in one InGaZnO₄ cell a 2×2×2 one moved a level and two barriers by under 0.01 eV (about 1% of a barrier).", "barrier_eV": 1.05}], "zero-point_change_eV": -0.02, "other_saddles_that_slow_it": [{"over_r²SCAN's_highest_eV": {"r²SCAN": 0.0, "HSE06": 0.0, "DD-PBE0": 0.0, "HISS": 0.0}, "imaginary_wavenumber_cm⁻¹": 92, "zero-point_change_eV": -0.03, "prefactor_THz": {"100 °C": 120.0, "250 °C": 110.0, "400 °C": 110.0}}], "rates": {"100 °C": {"prefactor_THz": 50.0, "log10_of_the_rate_per_second": {"r²SCAN": 0.6, "HSE06": -0.4, "DD-PBE0": -0.5, "HISS": -1.9, "HSE06, relaxed": -0.3}, "range_in_decades": 2.6, "H's_rate_over_D's": 1.0}, "250 °C": {"prefactor_THz": 54.0, "log10_of_the_rate_per_second": {"r²SCAN": 4.4, "HSE06": 3.6, "DD-PBE0": 3.5, "HISS": 2.5, "HSE06, relaxed": 3.7}, "range_in_decades": 1.8, "H's_rate_over_D's": 1.0}, "400 °C": {"prefactor_THz": 56.0, "log10_of_the_rate_per_second": {"r²SCAN": 6.4, "HSE06": 5.8, "DD-PBE0": 5.8, "HISS": 5.0, "HSE06, relaxed": 5.9}, "range_in_decades": 1.4, "H's_rate_over_D's": 1.0}}, "notes": ["Its rates, and H's over D's (in r²SCAN), count the other saddle given too, while the barrier and the prefactor beside them are those of r²SCAN's highest alone. A height over it is from single points at both saddles, as the search left them, with spin tested only at a narrow gap. Relaxed HSE06 takes HSE06's."]}, {"hop": "H moves among the metals", "saddles_on_the_way": 2, "at_the_highest": "a rearrangement on the way", "H_moves_Å": [1.67], "film's_change": {"furthest_move": "O by 1.70 Å", "move_over_0.5_Å": "3 O and 1 In", "bonds_broken": "5 In–O", "bonds_made": "3 In–O"}, "saddle": {"its_unstable_mode_moves_most": "O", "hydrogen": [{"nearest_O_Å": 2.265, "its_metals": "In at 1.89 Å (6 O), In at 1.96 Å (5 O)", "Bader_charge_e": -0.4}], "moving_O's_metals": "In at 2.09 Å (6 O), In at 2.14 Å (6 O), In at 2.52 Å (6 O)", "atoms_within_3.5_Å_of_the_moving_O_xyz": "O 0.00 0.00 0.00; In 1.29 1.64 -0.15; In -0.83 -1.19 1.57; In 0.89 -2.19 -0.88; O -1.04 -2.45 -0.22; In -1.79 1.65 -1.25; O 0.11 2.02 -1.96; O 1.31 -1.63 2.13; O -0.48 0.46 3.00; O -2.91 -0.07 -1.06; O 2.65 0.58 -1.52; O 2.62 1.08 1.43; O -2.62 1.82 0.81; O 0.64 -1.53 -2.86; O 0.01 3.25 0.94; O 2.87 -1.91 -0.15; In 1.26 0.52 -3.18", "imaginary_wavenumber_cm⁻¹": 92}, "end": {"hydrogen_is": "H on metal", "hydrogen": [{"nearest_O_Å": 2.398, "its_metals": "In at 1.82 Å (5 O), In at 2.38 Å (5 O)", "Bader_charge_e": -0.41}]}, "end_over_the_start_eV": {"r²SCAN": 0.79, "HSE06": 0.88, "DD-PBE0": 0.88, "HISS": 0.95}, "barrier_eV": {"r²SCAN": 0.96, "HSE06": 1.03, "DD-PBE0": 1.04, "HISS": 1.14, "HSE06, relaxed": 1.03}, "barrier's_range_across_methods": {"eV": 0.19, "percent_of_their_mean": 18}, "zero-point_change_eV": -0.03, "other_saddles_that_slow_it": [{"over_r²SCAN's_highest_eV": {"r²SCAN": -0.02, "HSE06": -0.07, "DD-PBE0": -0.08, "HISS": -0.14}, "imaginary_wavenumber_cm⁻¹": 87, "zero-point_change_eV": -0.03, "prefactor_THz": {"100 °C": 190.0, "250 °C": 190.0, "400 °C": 190.0}}], "rates": {"100 °C": {"prefactor_THz": 120.0, "log10_of_the_rate_per_second": {"r²SCAN": 1.0, "HSE06": 0.1, "DD-PBE0": 0.0, "HISS": -1.4, "HSE06, relaxed": 0.1}, "range_in_decades": 2.4, "H's_rate_over_D's": 1.0}, "250 °C": {"prefactor_THz": 110.0, "log10_of_the_rate_per_second": {"r²SCAN": 4.7, "HSE06": 4.1, "DD-PBE0": 4.0, "HISS": 3.1, "HSE06, relaxed": 4.1}, "range_in_decades": 1.7, "H's_rate_over_D's": 1.0}, "400 °C": {"prefactor_THz": 110.0, "log10_of_the_rate_per_second": {"r²SCAN": 6.7, "HSE06": 6.3, "DD-PBE0": 6.2, "HISS": 5.5, "HSE06, relaxed": 6.3}, "range_in_decades": 1.3, "H's_rate_over_D's": 1.0}}, "notes": ["At the end, relaxing in HSE06 led to another structure, with a move of 1.9 Å, so that has no value.", "Its rates, and H's over D's (in r²SCAN), count the other saddle given too, while the barrier and the prefactor beside them are those of r²SCAN's highest alone. A height over it is from single points at both saddles, as the search left them, with spin tested only at a narrow gap. Relaxed HSE06 takes HSE06's."]}]}], "note_on_the_runs": "A run of rough relaxations has up to four, with the time of all and the steps of the longest.", "run_times": ["rough r²SCAN relaxations of a search, in our DFT code, 10 runs (181 atoms): 151 to 608 s each on 8 vCPUs (AMD EPYC).", "rough r²SCAN bands, with their saddles and descents, in our DFT code, 66 runs (181 atoms): 112 to 2,426 s each on 8 vCPUs (AMD EPYC, Intel Xeon).", "r²SCAN saddle search and single point, in our DFT code, 6 runs (181 atoms): 236 to 319 s each on 8 vCPUs (AMD EPYC).", "single points in HSE06, DD-PBE0, HISS, with the search for lower states, in our DFT code, 10 runs (181 atoms): 38 to 47 s each on one H200.", "HSE06 saddle search and single point, in our DFT code, 5 runs (181 atoms): 28 to 32 s each on one H200.", "r²SCAN relaxation and single point, in our DFT code, 5 runs (181 atoms): 161 to 256 s each on 8 vCPUs (AMD EPYC).", "HSE06 relaxation and single point, in our DFT code, 5 runs (181 atoms): 21 to 23 s each on one H200.", "the whole cell's rough r²SCAN force constants, by finite differences, in our DFT code, 7 runs (181 atoms): 185 to 225 s each on one H200.", "single point with r²SCAN, then the RPA, in our DFT code, 4 runs (181 atoms): 96 to 102 s each on one H200.", "the whole cell's rough r²SCAN force constants, by finite differences, in our DFT code, 2 runs (181 atoms): 226 to 286 s each on one H100.", "single points in r²SCAN, HSE06, DD-PBE0, HISS, with the search for lower states, in our DFT code, 5 runs (181 atoms): 41 to 61 s each on one H100."]}